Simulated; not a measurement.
{"material": "monolayer PtS₂ on TaS₂", "family": "contacts to monolayer semiconductors", "design": {"channel": "PtS2", "contact": "TaS2", "face": null}, "system": "monolayer PtS₂ on TaS₂", "channel": "PtS₂", "contact": "TaS₂", "contact_structure": "2H", "contact_face": "(0001)", "method": "One unstrained sheet on a slab of the contact, relaxed in r²SCAN+rVV10 by our DFT code, with 0.1 eV of Gaussian smearing, from a structure that the learned potential PET-MAD had chosen and relaxed. The free sheet's HSE06 band edges, with spin–orbit shifts from r²SCAN in VASP, are placed by the electrostatic potential at the sheet's innermost atoms. The values are the cells' weighted mean.", "check_against_measurements": {"summary": "Against published spectra of 18 monolayers on clean conductors (such as those of Bruix et al.), hole barriers were 0.20 eV off (root mean square, and 0.64 at worst), and the change from one channel to another 0.13 eV off, while three monolayer transistors' electron barriers (Xing et al. and Liu et al.) were 0.16 to 0.63 eV under the calculated ones. The change from one contact to another is much less sure: in those spectra it was 0.23 eV off, no better than predicting no change (0.20), and in devices, mostly of thicker flakes that were calculated as one sheet, it was 0.34 eV off against 0.42, a gain that rests on one laboratory's series, with only 5 of 14 large calculated changes measured at half their size or more. One more measured contact gave no result, as its relaxation didn't settle. A later comparison, with one spectrum each of MoSSe, WSSe, PtTe₂, phosphorene, arsenene and PbI₂ (such as that of Sakano et al.), was worse: their hole barriers were 0.38 eV off (0.73 for phosphorene), and a change of channel 0.41 eV, against 0.73 for predicting none. Beyond those, only the dichalcogenides of Mo and W, PtSe₂, InSe and GaSe were compared. The other properties, the metallic compounds and most of the other contacts weren't.", "properties": {"electron barrier": {"bar": "missed, with an error of 0.23 eV in a change of contact in spectra, against 0.20 for predicting no change, though it met the bar in devices and, over all the spectra, for a change of channel", "least_change_taken_as_resolved": "0.45 eV"}, "hole barrier": {"bar": "missed, with an error of 0.23 eV in a change of contact in spectra, against 0.20 for predicting no change, though it met the bar in devices and, over all the spectra, for a change of channel", "least_change_taken_as_resolved": "0.45 eV"}}, "failed": {"a barrier's change between two contacts, against spectra": "an error in a change of 0.23 eV, against a bar of 0.40 and 0.20 for predicting no change, though it beat that against devices"}}, "limits": "This is an ideal, clean and static contact to an undoped sheet, unlike a metal that is evaporated straight onto one. The free sheet's edges are moved rigidly, which leaves out the contact's screening of the gap and the mixing of their states. Barriers read from transistors can be far lower. Only pure Fe, Co and Ni have spin, and no charge density wave is looked for, though a contact's free top layer can relax into one. The sheet can shift one thin slab's work function by up to about 0.3 eV.", "definitions": "The electron barrier is the sheet's conduction edge less the Fermi level, and the hole barrier the Fermi level less its valence edge. The spacing is between the two facing planes of atoms. The work of separation parts the two without letting either relax.", "free_sheet": {"structure": "1T", "lattice_A": [3.523, 3.523], "ionisation_energy_eV": 6.964, "electron_affinity_eV": 4.313}, "values": {"electron_barrier_eV": 1.639, "hole_barrier_eV": 1.011, "work_function_of_slab_underside_eV": 6.132, "vacuum_level_change_on_adding_sheet_eV": -0.176, "rigid_work_of_separation_J_per_m2": 0.28, "spacing_between_outer_planes_A": 3.242}, "cells": [{"contact_thickness": "2 layers", "contact_strains": [0.0186, 0.0186], "area_A2": 129.0, "weight": 0.593, "values": {"electron_barrier_eV": 1.7, "hole_barrier_eV": 0.951, "work_function_of_slab_underside_eV": 6.173, "vacuum_level_change_on_adding_sheet_eV": -0.156, "rigid_work_of_separation_J_per_m2": 0.269, "spacing_between_outer_planes_A": 3.261}, "largest_force_eV_per_A": 0.037, "structure_from_learned_potential": {"cell_A": [[0.0, 12.205, 0.0], [-10.57, -6.103, 0.0], [0.0, 0.0, 28.97]], "symbols": ["Pt", "S", "S", "Pt", "S", "S", "Pt", "S", "S", "Pt", "S", "S", "Pt", "S", "S", "Pt", "S", "S", "Pt", "S", "S", "Pt", "S", "S", "Pt", "S", "S", "Pt", "S", "S", "Pt", "S", "S", "Pt", "S", "S", "S", "S", "S", "S", "S", "S", "S", "S", "S", "S", "S", "S", "S", "Ta", "Ta", "Ta", "Ta", "Ta", "Ta", "Ta", "Ta", "Ta", "Ta", "Ta", "Ta", "Ta", "S", "S", "S", "S", "S", "S", "S", "S", "S", "S", "S", "S", "S", "S", "S", "S", "S", "S", "S", "S", "S", "S", "S", "S", "S", "S", "Ta", "Ta", "Ta", "Ta", "Ta", "Ta", "Ta", "Ta", "Ta", "Ta", "Ta", "Ta", "Ta", "S", "S", "S", "S", "S", "S", "S", "S", "S", "S", "S", "S", "S"], "positions_A": [[-16.516, -0.106, 20.68], [-16.522, 1.915, 21.956], [-14.734, 0.913, 19.465], [-12.984, -0.1, 20.71], [-12.984, 1.934, 21.968], [-11.22, 0.926, 19.468], [-14.756, 2.943, 20.721], [-14.771, 4.984, 21.968], [-13.0, 3.977, 19.493], [-16.528, 5.992, 20.703], [-16.529, 8.041, 21.93], [-14.774, 7.009, 19.462], [-11.228, 2.959, 20.712], [-11.234, 4.999, 21.963], [-9.481, 3.988, 19.446], [-13.007, 6.009, 20.72], [-13.011, 8.051, 21.961], [-11.252, 7.035, 19.468], [-14.762, 9.055, 20.685], [-14.758, 11.086, 21.939], [-12.987, 10.074, 19.453], [-7.711, 2.952, 20.67], [-7.709, 4.984, 21.926], [-5.945, 3.967, 19.419], [-9.478, 6.009, 20.698], [-9.48, 8.036, 21.966], [-7.713, 7.022, 19.446], [-11.239, 9.058, 20.716], [-11.227, 11.092, 21.97], [-9.475, 10.066, 19.462], [-7.716, 9.043, 20.713], [-7.715, 11.08, 21.964], [-5.954, 10.048, 19.476], [-9.468, 12.102, 20.709], [-9.458, 14.148, 21.947], [-7.719, 13.109, 19.442], [0.012, 0.004, 16.25], [-0.803, 3.301, 16.264], [-3.222, 0.952, 16.242], [-5.672, -1.371, 16.235], [-8.124, -3.724, 16.261], [-1.64, 6.589, 16.246], [-4.06, 4.248, 16.272], [-6.489, 1.898, 16.276], [-8.94, -0.449, 16.265], [-2.436, 9.871, 16.214], [-4.886, 7.55, 16.244], [-7.316, 5.186, 16.279], [-9.762, 2.819, 16.258], [-1.337, 1.426, 14.715], [-2.165, 4.705, 14.725], [-4.598, 2.368, 14.733], [-7.043, 0.027, 14.725], [-9.481, -2.328, 14.725], [-2.984, 7.99, 14.699], [-5.421, 5.649, 14.735], [-7.852, 3.302, 14.742], [-10.296, 0.948, 14.722], [-3.784, -0.915, 14.694], [-6.235, -3.26, 14.712], [-8.663, 6.59, 14.73], [-0.528, 10.338, 14.706], [0.014, 0.018, 13.181], [-0.807, 3.306, 13.186], [-3.244, 0.969, 13.178], [-5.695, -1.382, 13.175], [-8.132, -3.738, 13.187], [-1.623, 6.58, 13.18], [-4.066, 4.243, 13.196], [-6.499, 1.903, 13.199], [-8.939, -0.452, 13.189], [-2.432, 9.873, 13.163], [-4.887, 7.523, 13.181], [-7.315, 5.177, 13.202], [-9.742, 2.827, 13.189], [-1.897, -0.469, 10.07], [-2.71, 2.816, 10.07], [-5.149, 0.469, 10.07], [-7.589, -1.878, 10.07], [-10.028, -4.225, 10.07], [-3.523, 6.102, 10.07], [-5.962, 3.755, 10.07], [-8.402, 1.408, 10.07], [-0.271, 5.164, 10.07], [-4.336, 9.388, 10.07], [-6.776, 7.041, 10.07], [-9.215, 4.694, 10.07], [-1.084, 8.45, 10.07], [-1.355, 1.408, 8.542], [-2.168, 4.694, 8.542], [-4.607, 2.347, 8.542], [-7.047, 0.0, 8.542], [-9.486, -2.347, 8.542], [-2.981, 7.98, 8.542], [-5.42, 5.633, 8.542], [-7.86, 3.286, 8.542], [-10.299, 0.939, 8.542], [-3.794, -0.939, 8.542], [-6.234, -3.286, 8.542], [-8.673, 6.572, 8.542], [-0.542, 10.327, 8.542], [-1.897, -0.469, 7.0], [-2.71, 2.816, 7.0], [-5.149, 0.469, 7.0], [-7.589, -1.878, 7.0], [-10.028, -4.225, 7.0], [-3.523, 6.102, 7.0], [-5.962, 3.755, 7.0], [-8.402, 1.408, 7.0], [-0.271, 5.164, 7.0], [-4.336, 9.388, 7.0], [-6.776, 7.041, 7.0], [-9.215, 4.694, 7.0], [-1.084, 8.45, 7.0]]}, "structure_after_dft": {"cell_A": [[0.0, 12.205, 0.0], [-10.57, -6.103, 0.0], [0.0, 0.0, 28.97]], "symbols": ["Pt", "S", "S", "Pt", "S", "S", "Pt", "S", "S", "Pt", "S", "S", "Pt", "S", "S", "Pt", "S", "S", "Pt", "S", "S", "Pt", "S", "S", "Pt", "S", "S", "Pt", "S", "S", "Pt", "S", "S", "Pt", "S", "S", "S", "S", "S", "S", "S", "S", "S", "S", "S", "S", "S", "S", "S", "Ta", "Ta", "Ta", "Ta", "Ta", "Ta", "Ta", "Ta", "Ta", "Ta", "Ta", "Ta", "Ta", "S", "S", "S", "S", "S", "S", "S", "S", "S", "S", "S", "S", "S", "S", "S", "S", "S", "S", "S", "S", "S", "S", "S", "S", "S", "S", "Ta", "Ta", "Ta", "Ta", "Ta", "Ta", "Ta", "Ta", "Ta", "Ta", "Ta", "Ta", "Ta", "S", "S", "S", "S", "S", "S", "S", "S", "S", "S", "S", "S", "S"], "positions_A": [[-16.521, -0.105, 20.683], [-16.526, 1.918, 21.95], [-14.744, 0.916, 19.461], [-12.992, -0.1, 20.705], [-12.99, 1.931, 21.959], [-11.228, 0.921, 19.463], [-14.76, 2.946, 20.716], [-14.769, 4.985, 21.959], [-13.002, 3.972, 19.482], [-16.527, 5.996, 20.7], [-16.528, 8.04, 21.929], [-14.77, 7.011, 19.457], [-11.233, 2.954, 20.707], [-11.235, 4.992, 21.953], [-9.484, 3.978, 19.444], [-13.005, 6.006, 20.713], [-13.009, 8.046, 21.951], [-11.25, 7.029, 19.461], [-14.763, 9.055, 20.685], [-14.762, 11.084, 21.936], [-12.991, 10.074, 19.452], [-7.714, 2.95, 20.674], [-7.713, 4.981, 21.926], [-5.95, 3.966, 19.426], [-9.48, 6.004, 20.694], [-9.481, 8.032, 21.954], [-7.716, 7.02, 19.446], [-11.24, 9.056, 20.708], [-11.232, 11.089, 21.957], [-9.477, 10.065, 19.459], [-7.718, 9.046, 20.707], [-7.716, 11.081, 21.953], [-5.955, 10.054, 19.47], [-9.472, 12.102, 20.702], [-9.463, 14.142, 21.94], [-7.718, 13.11, 19.442], [-0.001, -0.032, 16.179], [-0.799, 3.28, 16.243], [-3.216, 0.921, 16.178], [-5.671, -1.392, 16.16], [-8.144, -3.734, 16.233], [-1.652, 6.568, 16.18], [-4.066, 4.269, 16.201], [-6.456, 1.86, 16.2], [-8.949, -0.489, 16.236], [-2.446, 9.846, 16.151], [-4.889, 7.547, 16.172], [-7.357, 5.143, 16.204], [-9.783, 2.78, 16.192], [-1.32, 1.474, 14.658], [-2.116, 4.635, 14.666], [-4.56, 2.371, 14.675], [-7.125, -0.01, 14.665], [-9.501, -2.348, 14.665], [-2.971, 7.954, 14.635], [-5.46, 5.649, 14.675], [-7.866, 3.239, 14.684], [-10.269, 0.875, 14.662], [-3.796, -0.933, 14.631], [-6.31, -3.299, 14.652], [-8.657, 6.639, 14.672], [-0.527, 10.324, 14.644], [0.003, -0.016, 13.135], [-0.802, 3.286, 13.089], [-3.23, 0.943, 13.124], [-5.69, -1.4, 13.128], [-8.151, -3.747, 13.096], [-1.633, 6.56, 13.124], [-4.072, 4.266, 13.15], [-6.462, 1.867, 13.156], [-8.945, -0.488, 13.098], [-2.439, 9.851, 13.102], [-4.894, 7.525, 13.127], [-7.354, 5.136, 13.158], [-9.76, 2.786, 13.134], [-1.897, -0.469, 10.134], [-2.71, 2.816, 10.134], [-5.149, 0.469, 10.134], [-7.589, -1.878, 10.134], [-10.028, -4.225, 10.134], [-3.523, 6.102, 10.134], [-5.962, 3.755, 10.134], [-8.402, 1.408, 10.134], [-0.271, 5.164, 10.134], [-4.336, 9.388, 10.134], [-6.776, 7.041, 10.134], [-9.215, 4.694, 10.134], [-1.084, 8.45, 10.134], [-1.355, 1.408, 8.604], [-2.168, 4.694, 8.604], [-4.607, 2.347, 8.604], [-7.047, 0.0, 8.604], [-9.486, -2.347, 8.604], [-2.981, 7.98, 8.604], [-5.42, 5.633, 8.604], [-7.86, 3.286, 8.604], [-10.299, 0.939, 8.604], [-3.794, -0.939, 8.604], [-6.234, -3.286, 8.604], [-8.673, 6.572, 8.604], [-0.542, 10.327, 8.604], [-1.897, -0.469, 7.065], [-2.71, 2.816, 7.065], [-5.149, 0.469, 7.065], [-7.589, -1.878, 7.065], [-10.028, -4.225, 7.065], [-3.523, 6.102, 7.065], [-5.962, 3.755, 7.065], [-8.402, 1.408, 7.065], [-0.271, 5.164, 7.065], [-4.336, 9.388, 7.065], [-6.776, 7.041, 7.065], [-9.215, 4.694, 7.065], [-1.084, 8.45, 7.065]]}}, {"contact_thickness": "2 layers", "contact_strains": [-0.0271, -0.0271], "area_A2": 172.01, "weight": 0.407, "values": {"electron_barrier_eV": 1.551, "hole_barrier_eV": 1.099, "work_function_of_slab_underside_eV": 6.073, "vacuum_level_change_on_adding_sheet_eV": -0.205, "rigid_work_of_separation_J_per_m2": 0.295, "spacing_between_outer_planes_A": 3.215}, "largest_force_eV_per_A": 0.022, "structure_from_learned_potential": {"cell_A": [[14.093, 0.0, 0.0], [-7.047, 12.205, 0.0], [0.0, 0.0, 29.299]], "symbols": ["Pt", "S", "S", "Pt", "S", "S", "Pt", "S", "S", "Pt", "S", "S", "Pt", "S", "S", "Pt", "S", "S", "Pt", "S", "S", "Pt", "S", "S", "Pt", "S", "S", "Pt", "S", "S", "Pt", "S", "S", "Pt", "S", "S", "Pt", "S", "S", "Pt", "S", "S", "Pt", "S", "S", "Pt", "S", "S", "S", "S", "S", "S", "S", "S", "S", "S", "S", "S", "S", "S", "S", "S", "S", "S", "S", "S", "S", "Ta", "Ta", "Ta", "Ta", "Ta", "Ta", "Ta", "Ta", "Ta", "Ta", "Ta", "Ta", "Ta", "Ta", "Ta", "Ta", "Ta", "Ta", "Ta", "S", "S", "S", "S", "S", "S", "S", "S", "S", "S", "S", "S", "S", "S", "S", "S", "S", "S", "S", "S", "S", "S", "S", "S", "S", "S", "S", "S", "S", "S", "S", "S", "S", "S", "S", "S", "S", "S", "Ta", "Ta", "Ta", "Ta", "Ta", "Ta", "Ta", "Ta", "Ta", "Ta", "Ta", "Ta", "Ta", "Ta", "Ta", "Ta", "Ta", "Ta", "Ta", "S", "S", "S", "S", "S", "S", "S", "S", "S", "S", "S", "S", "S", "S", "S", "S", "S", "S", "S"], "positions_A": [[9.039, 2.154, 21.039], [9.038, 4.186, 22.298], [10.799, 3.17, 19.789], [7.28, 5.202, 21.041], [7.282, 7.241, 22.29], [9.045, 6.218, 19.792], [5.517, 8.25, 21.038], [5.514, 10.287, 22.289], [7.275, 9.28, 19.807], [3.756, 11.304, 21.034], [3.758, 13.342, 22.281], [5.517, 12.319, 19.783], [12.566, 2.151, 21.029], [12.566, 4.183, 22.287], [14.34, 3.17, 19.8], [10.8, 5.2, 21.043], [10.802, 7.242, 22.284], [12.55, 6.215, 19.798], [9.042, 8.256, 21.033], [9.038, 10.289, 22.291], [10.803, 9.277, 19.78], [7.276, 11.308, 21.042], [7.276, 13.345, 22.291], [9.039, 12.326, 19.791], [16.089, 2.152, 21.043], [16.089, 4.194, 22.284], [17.841, 3.163, 19.781], [14.324, 5.206, 21.035], [14.317, 7.239, 22.292], [16.083, 6.238, 19.792], [12.563, 8.255, 21.03], [12.566, 10.286, 22.286], [14.338, 9.271, 19.793], [10.802, 11.302, 21.04], [10.805, 13.338, 22.292], [12.564, 12.31, 19.804], [19.608, 2.149, 21.031], [19.604, 4.185, 22.279], [21.368, 3.176, 19.794], [17.848, 5.202, 21.024], [17.852, 7.229, 22.29], [19.622, 6.215, 19.788], [16.087, 8.254, 21.051], [16.092, 10.294, 22.298], [17.84, 9.262, 19.795], [14.33, 11.304, 21.041], [14.322, 13.343, 22.289], [16.091, 12.332, 19.796], [-4.114, 10.905, 16.557], [-3.743, 7.688, 16.558], [-1.154, 9.626, 16.558], [1.442, 11.54, 16.544], [-0.762, 6.411, 16.54], [1.822, 8.336, 16.563], [4.425, 10.273, 16.549], [-0.418, 3.198, 16.533], [2.192, 5.112, 16.551], [4.781, 7.064, 16.548], [7.386, 8.973, 16.526], [-0.028, -0.014, 16.553], [2.559, 1.912, 16.559], [5.166, 3.844, 16.56], [7.748, 5.765, 16.552], [5.53, 0.642, 16.532], [8.136, 2.549, 16.544], [10.723, 4.491, 16.55], [11.091, 1.271, 16.557], [-3.004, 9.406, 14.973], [-2.63, 6.198, 14.966], [-0.032, 8.128, 14.97], [2.561, 10.047, 14.97], [0.339, 4.909, 14.958], [2.928, 6.838, 14.972], [5.524, 8.768, 14.958], [0.708, 1.697, 14.966], [3.306, 3.623, 14.973], [5.896, 5.555, 14.97], [8.498, 7.474, 14.961], [-5.966, 10.696, 14.963], [3.668, 0.415, 14.967], [6.273, 2.349, 14.961], [8.866, 4.27, 14.966], [-0.41, 11.332, 14.963], [9.239, 1.053, 14.964], [11.824, 2.984, 14.96], [5.159, 11.982, 14.968], [-4.108, 10.906, 13.383], [-3.737, 7.696, 13.382], [-1.147, 9.621, 13.384], [1.452, 11.545, 13.38], [-0.77, 6.415, 13.379], [1.824, 8.338, 13.386], [4.417, 10.27, 13.38], [-0.404, 3.197, 13.375], [2.2, 5.124, 13.382], [4.786, 7.052, 13.381], [7.388, 8.98, 13.374], [-0.03, -0.012, 13.38], [2.566, 1.916, 13.384], [5.16, 3.845, 13.383], [7.753, 5.766, 13.38], [5.53, 0.632, 13.377], [8.132, 2.556, 13.378], [10.722, 4.488, 13.378], [11.094, 1.27, 13.379], [-2.225, 11.134, 10.17], [-1.854, 7.922, 10.17], [0.742, 9.85, 10.17], [3.338, 11.777, 10.17], [1.113, 6.638, 10.17], [3.709, 8.565, 10.17], [6.305, 10.492, 10.17], [1.484, 3.426, 10.17], [4.08, 5.353, 10.17], [6.676, 7.28, 10.17], [-4.821, 9.207, 10.17], [1.854, 0.214, 10.17], [4.45, 2.141, 10.17], [7.047, 4.068, 10.17], [9.643, 5.995, 10.17], [7.417, 0.856, 10.17], [10.014, 2.784, 10.17], [-1.484, 4.711, 10.17], [12.98, 1.499, 10.17], [-2.967, 9.421, 8.589], [-2.596, 6.21, 8.589], [0.0, 8.137, 8.589], [2.596, 10.064, 8.589], [0.371, 4.925, 8.589], [2.967, 6.852, 8.589], [5.563, 8.779, 8.589], [0.742, 1.713, 8.589], [3.338, 3.64, 8.589], [5.934, 5.567, 8.589], [8.53, 7.494, 8.589], [-5.934, 10.706, 8.589], [3.709, 0.428, 8.589], [6.305, 2.355, 8.589], [8.901, 4.282, 8.589], [-0.371, 11.348, 8.589], [9.272, 1.071, 8.589], [11.868, 2.998, 8.589], [5.192, 11.991, 8.589], [-2.225, 11.134, 7.0], [-1.854, 7.922, 7.0], [0.742, 9.85, 7.0], [3.338, 11.777, 7.0], [1.113, 6.638, 7.0], [3.709, 8.565, 7.0], [6.305, 10.492, 7.0], [1.484, 3.426, 7.0], [4.08, 5.353, 7.0], [6.676, 7.28, 7.0], [-4.821, 9.207, 7.0], [1.854, 0.214, 7.0], [4.45, 2.141, 7.0], [7.047, 4.068, 7.0], [9.643, 5.995, 7.0], [7.417, 0.856, 7.0], [10.014, 2.784, 7.0], [-1.484, 4.711, 7.0], [12.98, 1.499, 7.0]]}, "structure_after_dft": {"cell_A": [[14.093, 0.0, 0.0], [-7.047, 12.205, 0.0], [0.0, 0.0, 29.299]], "symbols": ["Pt", "S", "S", "Pt", "S", "S", "Pt", "S", "S", "Pt", "S", "S", "Pt", "S", "S", "Pt", "S", "S", "Pt", "S", "S", "Pt", "S", "S", "Pt", "S", "S", "Pt", "S", "S", "Pt", "S", "S", "Pt", "S", "S", "Pt", "S", "S", "Pt", "S", "S", "Pt", "S", "S", "Pt", "S", "S", "S", "S", "S", "S", "S", "S", "S", "S", "S", "S", "S", "S", "S", "S", "S", "S", "S", "S", "S", "Ta", "Ta", "Ta", "Ta", "Ta", "Ta", "Ta", "Ta", "Ta", "Ta", "Ta", "Ta", "Ta", "Ta", "Ta", "Ta", "Ta", "Ta", "Ta", "S", "S", "S", "S", "S", "S", "S", "S", "S", "S", "S", "S", "S", "S", "S", "S", "S", "S", "S", "S", "S", "S", "S", "S", "S", "S", "S", "S", "S", "S", "S", "S", "S", "S", "S", "S", "S", "S", "Ta", "Ta", "Ta", "Ta", "Ta", "Ta", "Ta", "Ta", "Ta", "Ta", "Ta", "Ta", "Ta", "Ta", "Ta", "Ta", "Ta", "Ta", "Ta", "S", "S", "S", "S", "S", "S", "S", "S", "S", "S", "S", "S", "S", "S", "S", "S", "S", "S", "S"], "positions_A": [[9.039, 2.155, 20.934], [9.039, 4.186, 22.189], [10.799, 3.169, 19.686], [7.28, 5.205, 20.936], [7.282, 7.243, 22.177], [9.046, 6.217, 19.687], [5.517, 8.253, 20.927], [5.515, 10.287, 22.174], [7.276, 9.279, 19.694], [3.756, 11.306, 20.925], [3.758, 13.34, 22.172], [5.516, 12.321, 19.677], [12.565, 2.151, 20.924], [12.568, 4.182, 22.177], [14.338, 3.167, 19.692], [10.801, 5.201, 20.937], [10.804, 7.242, 22.174], [12.551, 6.214, 19.688], [9.042, 8.257, 20.924], [9.038, 10.288, 22.178], [10.803, 9.277, 19.675], [7.277, 11.309, 20.931], [7.277, 13.343, 22.18], [9.04, 12.327, 19.685], [16.09, 2.153, 20.936], [16.089, 4.193, 22.174], [17.843, 3.167, 19.678], [14.325, 5.205, 20.926], [14.317, 7.237, 22.179], [16.084, 6.236, 19.685], [12.563, 8.256, 20.921], [12.566, 10.286, 22.173], [14.337, 9.27, 19.684], [10.801, 11.304, 20.931], [10.806, 13.338, 22.182], [12.562, 12.315, 19.693], [19.608, 2.152, 20.926], [19.606, 4.187, 22.172], [21.369, 3.177, 19.689], [17.849, 5.204, 20.92], [17.852, 7.232, 22.179], [19.621, 6.214, 19.683], [16.086, 8.256, 20.941], [16.09, 10.296, 22.183], [17.84, 9.263, 19.686], [14.328, 11.306, 20.929], [14.322, 13.341, 22.177], [16.09, 12.334, 19.688], [-4.071, 10.91, 16.49], [-3.706, 7.715, 16.49], [-1.125, 9.626, 16.484], [1.486, 11.567, 16.453], [-0.746, 6.428, 16.442], [1.854, 8.348, 16.509], [4.452, 10.294, 16.474], [-0.38, 3.215, 16.43], [2.239, 5.133, 16.467], [4.82, 7.057, 16.465], [7.416, 8.988, 16.412], [-0.011, -0.001, 16.487], [2.597, 1.936, 16.495], [5.185, 3.858, 16.492], [7.774, 5.778, 16.485], [5.57, 0.644, 16.423], [8.163, 2.558, 16.465], [10.76, 4.499, 16.484], [11.13, 1.281, 16.498], [-2.966, 9.422, 14.894], [-2.644, 6.2, 14.89], [0.032, 8.155, 14.892], [2.586, 10.028, 14.894], [0.394, 4.945, 14.881], [2.95, 6.887, 14.893], [5.514, 8.773, 14.884], [0.778, 1.679, 14.893], [3.339, 3.631, 14.892], [5.95, 5.542, 14.891], [8.56, 7.459, 14.887], [-5.916, 10.761, 14.89], [3.659, 0.425, 14.893], [6.295, 2.392, 14.886], [8.905, 4.296, 14.897], [-0.352, 11.303, 14.884], [9.299, 1.097, 14.888], [11.84, 2.98, 14.888], [5.182, 11.999, 14.893], [-4.071, 10.911, 13.301], [-3.705, 7.719, 13.298], [-1.124, 9.621, 13.301], [1.493, 11.57, 13.317], [-0.754, 6.431, 13.323], [1.854, 8.35, 13.286], [4.446, 10.293, 13.308], [-0.374, 3.21, 13.33], [2.242, 5.14, 13.308], [4.821, 7.05, 13.311], [7.417, 8.993, 13.339], [-0.013, 0.002, 13.301], [2.599, 1.935, 13.296], [5.181, 3.859, 13.294], [7.781, 5.777, 13.301], [5.565, 0.639, 13.335], [8.16, 2.567, 13.313], [10.755, 4.494, 13.302], [11.133, 1.28, 13.289], [-2.225, 11.134, 10.335], [-1.854, 7.922, 10.335], [0.742, 9.85, 10.335], [3.338, 11.777, 10.335], [1.113, 6.638, 10.335], [3.709, 8.565, 10.335], [6.305, 10.492, 10.335], [1.484, 3.426, 10.335], [4.08, 5.353, 10.335], [6.676, 7.28, 10.335], [-4.821, 9.207, 10.335], [1.854, 0.214, 10.335], [4.45, 2.141, 10.335], [7.047, 4.068, 10.335], [9.643, 5.995, 10.335], [7.417, 0.856, 10.335], [10.014, 2.784, 10.335], [-1.484, 4.711, 10.335], [12.98, 1.499, 10.335], [-2.967, 9.421, 8.758], [-2.596, 6.21, 8.758], [0.0, 8.137, 8.758], [2.596, 10.064, 8.758], [0.371, 4.925, 8.758], [2.967, 6.852, 8.758], [5.563, 8.779, 8.758], [0.742, 1.713, 8.758], [3.338, 3.64, 8.758], [5.934, 5.567, 8.758], [8.53, 7.494, 8.758], [-5.934, 10.706, 8.758], [3.709, 0.428, 8.758], [6.305, 2.355, 8.758], [8.901, 4.282, 8.758], [-0.371, 11.348, 8.758], [9.272, 1.071, 8.758], [11.868, 2.998, 8.758], [5.192, 11.991, 8.758], [-2.225, 11.134, 7.172], [-1.854, 7.922, 7.172], [0.742, 9.85, 7.172], [3.338, 11.777, 7.172], [1.113, 6.638, 7.172], [3.709, 8.565, 7.172], [6.305, 10.492, 7.172], [1.484, 3.426, 7.172], [4.08, 5.353, 7.172], [6.676, 7.28, 7.172], [-4.821, 9.207, 7.172], [1.854, 0.214, 7.172], [4.45, 2.141, 7.172], [7.047, 4.068, 7.172], [9.643, 5.995, 7.172], [7.417, 0.856, 7.172], [10.014, 2.784, 7.172], [-1.484, 4.711, 7.172], [12.98, 1.499, 7.172]]}}], "notes_on_the_results": {"notes": ["in the first cell, the contact's top layer has distorted, by up to 0.08 Å, as in a charge density wave that fits this cell or by the sheet's pull, while the slab's bottom was held flat, so the barriers and the step in the vacuum level include any change that this makes in the contact"]}, "run_times": ["starting structure from the learned potential PET-MAD, 2 runs (114 to 162 atoms): 46 to 63 s each on 16 vCPUs (AMD EPYC).", "r²SCAN+rVV10 relaxation in our DFT code, 2 runs (114 to 162 atoms): 738 to 1,547 s each on 60 vCPUs (AMD EPYC).", "r²SCAN+rVV10 single point in our DFT code, 2 runs (114 to 162 atoms): 110 to 484 s each on 60 vCPUs (AMD EPYC, Intel Xeon).", "r²SCAN+rVV10 single points on the whole and its two parts in our DFT code, 2 runs (114 to 162 atoms): 141 to 204 s each on 60 vCPUs (AMD EPYC)."]}